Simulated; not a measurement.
{"material": "Im-3m Ta(111) on P6₃/mmc Cd(0001)", "family": "joints between two conductors", "design": {"substrate": "Cd", "film": "Ta", "fit": 1}, "method": "One abrupt interface between two stoichiometric slabs in vacuum, at 0 K, with the film strained to the substrate. Indices are on the axes of each space group's standard setting. Each crystal was relaxed beforehand in r²SCAN+rVV10 in VASP. The learned potential PET-MAD ranked its faces and endings, and with D3 chose the arrangement, and but for magnetic metals and some other magnets set the film's thinning and inner displacements and each slab's far face, which DFT holds as they are. r²SCAN+rVV10 in our DFT code (PAW, 480 eV, dipole correction) relaxed up to 6 Å on each side of the interface, and the same atoms of each slab alone, for up to three pairs of endings. The values are those of the pair with the highest work of separation less the cost of its two cuts, which is the potential's less what the bare slabs gain in DFT.", "check_against_measurements": {"summary": "The works were compared with published values for 30 pairs. The 6 pairs of solid elements, whose values rest on estimated surface energies, were 0.27 J/m² off (root mean square), but the 24 of a metal on a carbide, nitride or boride, mostly measured as liquid drops and then raised by 28% (the median by which the solid metals' calculated surface energies exceed their liquids' measured surface tensions), were 1.3 J/m² too high on average, and their differences hardly beat predicting none (1.15 against 1.26 J/m²). The work functions of 41 faces, nearly all of elements, were 0.31 eV off, and 0.11 eV too low on average. Works between other compounds, and the distance, are unchecked. About a fifth of the library was added after this comparison: most of its magnets, ordered alloys and semimetals, every crystal of over 24 atoms, and those with Pr, Nd or a noble gas.", "properties": {"work of separation": {"bar": "missed, with an error in a change of 1.18 J/m², against a bar of 0.45 and 1.44 for predicting no change", "least_change_taken_as_resolved": "1.45 J/m²"}, "contact potential": {"bar": "missed, with an error in a change of 0.41 eV, against a bar of 0.30 and 0.82 for predicting no change", "least_change_taken_as_resolved": "0.45 eV"}}}, "warnings": ["Nothing tests how far the two crystals would react in time, or whether this interface could be grown. Other faces, endings or oxygen contents can give very different values."], "caution": "Some of these results are doubtful; see the notes after them.", "substrate": {"formula": "Cd", "space_group": "P6_3/mmc", "lattice_lengths_A": [2.981, 2.981, 5.549], "face": "(0001)", "cells_in_the_ending": 1, "outer_planes_before_relaxing": "Cd, Cd at 2.8 Å", "bare_work_function_eV": 3.81}, "film": {"formula": "Ta", "space_group": "Im-3m", "lattice_lengths_A": [3.294, 3.294, 3.294], "face": "(111)", "cells_in_the_ending": 1, "outer_planes_before_relaxing": "Ta, Ta at 1.0 Å, Ta at 1.9 Å, Ta at 2.9 Å", "note": "The lattice lengths are the unstrained crystal's, and the bare levels the strained film's.", "bare_work_function_eV": 3.8}, "fit": "3 cells of Ta(111) on 7 of Cd(0001), with [1-21] along [5-4-10], in 53.9 Å² and 74 atoms; the film is strained by −2.3% and −2.3% in the plane and +2.4% along its normal", "values": {"work_of_separation_J_per_m2": 2.83, "shortest_distance_across_A": 2.87, "contact_potential_eV": -0.01}, "standard_errors": {}, "definitions": {"work_of_separation_J_per_m2": "The energy to part the interface into two relaxed slabs, with the film still strained.", "shortest_distance_across_A": "The shortest distance between an atom of the substrate and one of the film.", "contact_potential_eV": "The film's work function less the substrate's, on the bare faces that join."}, "search": ["the learned potential PET-MAD, with D3's dispersion, relaxed 32 placings, and has a work of separation of 3.09 J/m² for this one", "Cd ends, before relaxing and in one cell of its face, in Cd, Cd at 2.8 Å"], "other_endings": [], "bonding": "shortest distance across 2.87 Å (Ta–Cd, the film's atom first); contacts within 1.17 times their covalent radii and 0.7 Å of both atoms' shortest: Ta–Cd 59.4 per nm² at 2.87–3.62 Å", "structure": {"cell_A": [[-1.49, 7.745, 0.0], [-5.962, -5.163, 0.0], [0.0, 0.0, 38.4]], "symbols": "Cd Cd Cd Cd Cd Cd Cd Cd Cd Cd Cd Cd Cd Cd Cd Cd Cd Cd Cd Cd Cd Cd Cd Cd Cd Cd Cd Cd Cd Cd Cd Cd Cd Cd Cd Ta Ta Ta Ta Ta Ta Ta Ta Ta Ta Ta Ta Ta Ta Ta Ta Ta Ta Ta Ta Ta Ta Ta Ta Ta Ta Ta Ta Ta Ta Ta Ta Ta Ta Ta Ta Ta Ta Ta", "substrate_atoms": 35, "positions_from_the_learned_potential_A": [[-2.99, -1.72, 7.05], [-4.47, -0.86, 9.86], [-2.98, -1.72, 12.58], [-4.17, -0.78, 15.04], [-2.82, 5.15, 18.07], [-4.48, 0.86, 7.05], [-5.96, 1.72, 9.86], [-4.47, 0.86, 12.58], [-6.33, 1.5, 15.23], [-4.48, 0.99, 17.88], [-1.5, 0.86, 7.05], [-2.98, 1.72, 9.86], [-1.49, 0.86, 12.58], [-2.91, 2.11, 15.21], [-6.06, -3.52, 18.08], [-2.99, 3.44, 7.05], [-4.47, 4.3, 9.86], [-2.98, 3.44, 12.58], [-3.02, 5.12, 15.08], [-2.5, 2.6, 19.14], [-5.97, 3.44, 7.05], [-5.96, -3.44, 9.86], [-5.96, 3.44, 12.58], [-5.85, -3.45, 15.08], [-4.95, 3.5, 16.74], [-5.97, -1.72, 7.05], [-1.49, 4.3, 9.86], [-5.96, -1.72, 12.58], [-6.6, -1.03, 16.67], [-3.95, -1.7, 17.85], [-1.5, 6.02, 7.05], [-1.49, -0.86, 9.86], [-1.49, 6.02, 12.58], [-1.74, -0.1, 16.66], [-6.91, 1.75, 19.15], [-1.98, 0.04, 31.35], [-6.94, 1.76, 30.57], [-2.97, 5.2, 29.79], [-4.96, 3.48, 28.68], [-6.94, 1.76, 27.76], [-2.97, 5.2, 26.77], [-1.97, 0.04, 25.8], [-6.94, 1.76, 24.86], [-2.97, 5.21, 23.86], [-1.97, 0.04, 22.84], [-6.92, 1.76, 21.99], [-2.82, 5.16, 20.98], [-2.31, -0.27, 19.92], [-4.96, 3.49, 31.35], [-2.47, 2.62, 30.57], [-4.46, 0.9, 29.79], [-6.45, -0.82, 28.68], [-2.47, 2.62, 27.76], [-4.46, 0.9, 26.77], [-4.95, 3.48, 25.8], [-2.47, 2.62, 24.86], [-4.45, 0.9, 23.85], [-4.95, 3.49, 22.84], [-2.48, 2.61, 21.98], [-4.48, 1.05, 20.91], [-5.04, 3.95, 19.96], [-6.45, -0.82, 31.35], [-3.96, -1.68, 30.57], [-5.95, -3.41, 29.79], [-1.98, 0.04, 28.68], [-3.96, -1.68, 27.76], [-5.95, -3.4, 26.77], [-6.44, -0.82, 25.8], [-3.96, -1.68, 24.84], [-5.94, -3.4, 23.86], [-6.45, -0.82, 22.83], [-3.96, -1.67, 21.88], [-6.07, -3.5, 20.98], [-6.02, -0.98, 19.92]], "relaxed_positions_A": [[-2.99, -1.72, 7.05], [-4.47, -0.86, 9.86], [-2.98, -1.72, 12.58], [-4.16, -0.84, 15.07], [-2.78, 5.12, 18.11], [-4.48, 0.86, 7.05], [-5.96, 1.72, 9.86], [-4.47, 0.86, 12.58], [-6.24, 1.5, 15.19], [-4.45, 1.0, 17.99], [-1.5, 0.86, 7.05], [-2.98, 1.72, 9.86], [-1.49, 0.86, 12.58], [-2.9, 2.09, 15.21], [-6.07, -3.54, 18.14], [-2.99, 3.44, 7.05], [-4.47, 4.3, 9.86], [-2.98, 3.44, 12.58], [-3.0, 5.13, 15.1], [-2.48, 2.58, 19.21], [-5.97, 3.44, 7.05], [-5.96, -3.44, 9.86], [-5.96, 3.44, 12.58], [-5.86, -3.46, 15.13], [-4.93, 3.49, 16.77], [-5.97, -1.72, 7.05], [-1.49, 4.3, 9.86], [-5.96, -1.72, 12.58], [-6.55, -1.0, 16.7], [-3.94, -1.72, 17.99], [-1.5, 6.02, 7.05], [-1.49, -0.86, 9.86], [-1.49, 6.02, 12.58], [-1.78, -0.1, 16.7], [-6.88, 1.73, 19.2], [-1.99, 0.04, 31.43], [-6.96, 1.76, 30.64], [-2.98, 5.2, 29.87], [-4.97, 3.48, 28.75], [-6.96, 1.76, 27.83], [-2.98, 5.2, 26.84], [-1.99, 0.03, 25.88], [-6.94, 1.75, 24.94], [-2.99, 5.2, 23.94], [-1.97, 0.02, 22.91], [-6.94, 1.74, 22.07], [-2.78, 5.12, 21.04], [-2.28, -0.29, 20.01], [-4.97, 3.48, 31.43], [-2.49, 2.62, 30.64], [-4.47, 0.89, 29.87], [-6.46, -0.83, 28.75], [-2.48, 2.62, 27.83], [-4.47, 0.9, 26.84], [-4.97, 3.48, 25.88], [-2.47, 2.61, 24.94], [-4.45, 0.88, 23.93], [-4.95, 3.48, 22.91], [-2.48, 2.61, 22.08], [-4.48, 1.05, 21.0], [-5.03, 3.92, 20.04], [-6.46, -0.82, 31.43], [-3.98, -1.69, 30.64], [-5.96, -3.41, 29.87], [-1.99, 0.03, 28.75], [-3.98, -1.69, 27.83], [-5.96, -3.41, 26.84], [-6.46, -0.83, 25.88], [-3.97, -1.69, 24.9], [-5.94, -3.41, 23.94], [-6.43, -0.84, 22.92], [-3.95, -1.69, 21.87], [-6.08, -3.53, 21.05], [-6.03, -0.99, 20.01]], "largest_force_eV_per_A": 0.03}, "notes_on_the_results": {"warnings": ["The joined cell has rearranged, moving an atom of Cd in Cd by 2.0 Å, and another search could end elsewhere.", "In the joined cell, through much of the slab of Cd, some distances between neighbours have changed by about 0.5 Å beyond any strain, so it may no longer have the structure that is named."]}, "run_times": ["structure search with the learned potential PET-MAD and D3 (74 atoms): 130 s on 16 vCPUs (AMD EPYC).", "r²SCAN+rVV10 relaxation of a slab in our DFT code, 3 runs (35 to 74 atoms): 14 to 223 s each on 16 vCPUs (AMD EPYC, Intel Xeon).", "r²SCAN+rVV10 single point of a slab in our DFT code, 3 runs (35 to 74 atoms): 39 to 347 s each on 16 vCPUs (AMD EPYC, Intel Xeon)."]}